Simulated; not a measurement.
{"formula": "RbNpO2(CO3)", "space_group": "Pmn2_1", "property": "magnetic ground state among collinear orders", "method": {"name": "r²SCAN", "program": "dft", "known_error": "On compounds of Ce, Yb and the actinides in our tests, it told rightly whether a magnet has a net moment or is an antiferromagnet in 29 of 41, and gave moments to 30 of 43 that have no magnetic order."}, "notes": ["The moments are spins alone, and a site's is that within a sphere whose radius is about 0.4 of its atom's shortest bond.", "A label such as O2 counts that element's sites, in the structure's order.", "The values with spin–orbit coupling rest on a further run, with no atom moved and the spins started along c. All the others leave it out. A small change in an actinide's spin doesn't show that the coupling matters little.", "A partly filled 5f shell has several states in r²SCAN, and a calculation can end in one that is up to 0.1 eV per atom above the lowest, with another gap and another ranking of the magnetic orders.", "The moments on neptunium are the spins alone, without the orbital moment, which opposes the spin and is usually as large or larger. The real moments on neptunium, and their order, may be quite different, or they may vanish.", "r²SCAN puts the filled 5f levels of neptunium too high and the empty ones too low, so the real gap may be much wider than r²SCAN's, as it was by 1.5 to 2 eV in our tests of three dioxides."], "caution": "Some of these results are doubtful; see the notes after them.", "values": {"magnetic_order": "ferromagnetic", "kind_of_order_is_decided_in_this_method": false, "net_moment_μB_per_formula_unit": 2.0, "magnetisation_T": 0.16, "site_moments_μB": {"Np": 1.56, "O2": -0.08, "O3": -0.08}, "with_spin_orbit": {"sizes_of_spin_moments_μB": {"Np": 1.5}, "net_spin_moment_μB_per_formula_unit": 1.93}, "without_it_on_the_same_k_points": {"sizes_of_spin_moments_μB": {"Np": 1.56}, "net_spin_moment_μB_per_formula_unit": 2.0}, "list_of_orders": [{"order": "spins opposed in all of the Np–Np pairs at 4.41 Å, none at 4.93 Å and all at 7.08 Å", "energy_meV_per_magnetic_atom": -0.1}, {"order": "spins opposed in all of the Np–Np pairs at 4.41 Å, none at 4.93 Å and none at 7.08 Å", "energy_meV_per_magnetic_atom": -0.1}, {"order": "spins opposed in all of the Np–Np pairs at 4.41 Å, none at 4.93 Å and half at 7.08 Å", "energy_meV_per_magnetic_atom": -0.1}, {"order": "spins opposed in none of the Np–Np pairs at 4.41 Å, none at 4.93 Å and all at 7.08 Å", "energy_meV_per_magnetic_atom": 0.0}, {"order": "parallel spins", "energy_meV_per_magnetic_atom": 0}]}, "structure": {"cell": {"a": 4.933, "b": 4.408, "c": 13.068}, "sites": [["Rb", "2a", 0, 0.1135, 0], ["Np", "2a", 0, 0.6286, 0.275], ["C", "2a", 0, 0.7487, 0.777], ["O", "2a", 0, 0.4566, 0.7883], ["O", "2a", 0, 0.6117, 0.1351], ["O", "2a", 0, 0.6474, 0.4148], ["O", "4b", 0.2307, 0.8794, 0.7725]], "relaxed_in": "r²SCAN", "starting_structure": "a guess, made by putting other elements into another crystal's structure, and relaxing or resizing it with learned potentials"}, "ground_state": {"method": "r²SCAN", "program": "dft", "energy_above_hull_meV_per_atom": 0}, "notes_on_the_results": {"notes": ["By their coarse meshes of k-points, the list's energies can be several meV off.", "The lowest orders that were compared lie within 1 meV per magnetic atom of each other, so in this method the crystal would order only below about 10 K, if at all, unless other pairs of spins couple more strongly.", "The magnetic order is undecided, since the lowest states are too close to rank with confidence. One of them has opposed spins and no net moment, and the values are for another.", "This is the lowest state found from nine collinear starts. The list's distances and energies, per Np, are from rougher runs with fewer k-points, on the structure relaxed from parallel spins. The differences below zero are too small for those runs to tell, and the lowest had no final run. In the rougher runs, an opposed order at −0.1 meV per Np has a gap in r²SCAN that is 0.12 eV wider than parallel spins'. The list leaves out further states, from 0.0 up."]}}